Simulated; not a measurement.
{"formula": "TiV15O24", "space_group": "P1", "property": "relaxed structure and formation energy", "method": {"name": "r²SCAN", "program": "dft", "known_error": "On oxides and halides in our tests, it missed measured formation enthalpies by 0.07 eV per atom and volumes by 1% on average. Its competing phases and elements may have used any of our builds. Put on one zero, their energies agreed within 0.13 meV per atom in nine of ten, but about one magnetic run in fifty ended in another state."}, "notes": ["A learned potential took the relaxation's first steps, and DFT finished it. No distortion of lower symmetry was looked for, except any that an order of spins or orbitals brings, so the crystal may be unstable against one.", "The hull is built from a list of measured and predicted phases of these elements, in the same method. Most of those were relaxed by a learned potential and then loosely by DFT, which in a few left the potential's cell as it was.", "In our tests the cohesive energies of 22 transition metals missed by 0.4 eV per atom on average, and a compound carries its elements' errors in proportion.", "The states at the Fermi level are averaged over about 0.1 eV.", "A label such as V1 counts that element's sites, in the structure's order.", "The formation energy is relative to ω-Ti (lower in r²SCAN than its usual form), bcc V and O₂ molecules.", "Our list of phases has no other structure of this formula, so none was compared.", "The relaxed crystal is itself among the listed phases, one from the Materials Project.", "Without a U, r²SCAN can turn an insulating oxide or halide with moments into a metal.", "r²SCAN can give a metal moments that are too large, or that the real one lacks, and can choose the wrong order.", "r²SCAN's large moments on V made several metals' volumes over 5% too large in our tests."], "caution": "Some of these results are doubtful; see the notes after them.", "structure": {"cell": {"a": 5.504, "b": 8.897, "c": 8.874, "alpha": 67.69, "beta": 83.47, "gamma": 83.57}, "sites": [["Ti", "1a", 0.0016, 0.0033, 0.0045], ["V", "1a", 0.0126, 0.5038, 0.51], ["V", "1a", 0.0118, 0.2556, 0.2566], ["V", "1a", 0.0163, 0.7574, 0.7547], ["V", "1a", 0.396, 0.1033, 0.0988], ["V", "1a", 0.4048, 0.8504, 0.8486], ["V", "1a", 0.397, 0.3501, 0.3539], ["V", "1a", 0.3942, 0.6011, 0.6023], ["V", "1a", 0.5098, 0.2562, 0.756], ["V", "1a", 0.5167, 0.5046, 0.0054], ["V", "1a", 0.5154, 0.7538, 0.2557], ["V", "1a", 0.5143, 0.0058, 0.5048], ["V", "1a", 0.8986, 0.5962, 0.1071], ["V", "1a", 0.9003, 0.1016, 0.5972], ["V", "1a", 0.8928, 0.3564, 0.8505], ["V", "1a", 0.8986, 0.8491, 0.3535], ["O", "1a", 0.0504, 0.8053, 0.9619], ["O", "1a", 0.0424, 0.2054, 0.053], ["O", "1a", 0.0489, 0.3014, 0.4604], ["O", "1a", 0.0547, 0.7099, 0.5559], ["O", "1a", 0.2025, 0.3939, 0.7128], ["O", "1a", 0.2059, 0.4577, 0.149], ["O", "1a", 0.2135, 0.9616, 0.6453], ["O", "1a", 0.2069, 0.8961, 0.2085], ["O", "1a", 0.3618, 0.0515, 0.8957], ["O", "1a", 0.3575, 0.5498, 0.3977], ["O", "1a", 0.3615, 0.6485, 0.804], ["O", "1a", 0.3606, 0.1482, 0.3008], ["O", "1a", 0.5457, 0.3045, 0.9618], ["O", "1a", 0.5476, 0.2093, 0.5519], ["O", "1a", 0.5515, 0.8024, 0.46], ["O", "1a", 0.5552, 0.7055, 0.0545], ["O", "1a", 0.7078, 0.3951, 0.2136], ["O", "1a", 0.7019, 0.461, 0.6458], ["O", "1a", 0.7138, 0.8976, 0.7089], ["O", "1a", 0.7128, 0.9581, 0.1434], ["O", "1a", 0.8616, 0.6462, 0.3087], ["O", "1a", 0.8653, 0.0521, 0.3947], ["O", "1a", 0.8625, 0.5532, 0.8986], ["O", "1a", 0.8614, 0.1449, 0.8056]], "relaxed_in": "r²SCAN", "before_relaxation": {"source": "a calculated one from the Materials Project", "space_group": "P1", "cell": {"a": 5.559, "b": 9.149, "c": 9.16, "alpha": 68.37, "beta": 84.9, "gamma": 84.85}, "sites": [["Ti", "1a", 0, 0, 0], ["V", "1a", 0.0042, 0.5012, 0.5053], ["V", "1a", 0.0048, 0.2526, 0.2539], ["V", "1a", 0.0097, 0.7551, 0.7522], ["V", "1a", 0.4049, 0.1064, 0.1022], ["V", "1a", 0.405, 0.8524, 0.854], ["V", "1a", 0.4071, 0.3528, 0.3556], ["V", "1a", 0.4076, 0.6031, 0.6046], ["V", "1a", 0.5032, 0.2521, 0.754], ["V", "1a", 0.5052, 0.5057, 0.0019], ["V", "1a", 0.5057, 0.7517, 0.2529], ["V", "1a", 0.5073, 0.0019, 0.5031], ["V", "1a", 0.9029, 0.6001, 0.1071], ["V", "1a", 0.9095, 0.0999, 0.6024], ["V", "1a", 0.9089, 0.3549, 0.8558], ["V", "1a", 0.9102, 0.8531, 0.3535], ["O", "1a", 0.0452, 0.8095, 0.9611], ["O", "1a", 0.0513, 0.202, 0.0563], ["O", "1a", 0.053, 0.301, 0.4575], ["O", "1a", 0.0555, 0.7041, 0.5537], ["O", "1a", 0.2025, 0.3992, 0.7076], ["O", "1a", 0.2026, 0.4549, 0.1537], ["O", "1a", 0.2069, 0.9574, 0.6487], ["O", "1a", 0.208, 0.9018, 0.2022], ["O", "1a", 0.3534, 0.057, 0.9031], ["O", "1a", 0.3573, 0.5518, 0.4038], ["O", "1a", 0.3568, 0.6479, 0.8037], ["O", "1a", 0.3603, 0.1501, 0.3033], ["O", "1a", 0.5542, 0.3045, 0.9553], ["O", "1a", 0.5564, 0.2049, 0.5559], ["O", "1a", 0.5558, 0.803, 0.4521], ["O", "1a", 0.557, 0.7042, 0.0577], ["O", "1a", 0.7035, 0.3991, 0.207], ["O", "1a", 0.7044, 0.4528, 0.6535], ["O", "1a", 0.7111, 0.9027, 0.7025], ["O", "1a", 0.7165, 0.9591, 0.1435], ["O", "1a", 0.859, 0.6512, 0.3054], ["O", "1a", 0.8598, 0.0517, 0.399], ["O", "1a", 0.8624, 0.5546, 0.9019], ["O", "1a", 0.8643, 0.144, 0.8127]]}}, "values": {"formation_energy_eV_per_atom": -2.698, "energy_above_hull_meV_per_atom": 0, "cohesive_energy_eV_per_atom": 6.27, "band_gap_eV": 0.0, "states_at_fermi_level_per_eV_per_atom": 0.21, "unenhanced_sommerfeld_coefficient_mJ_per_K2_per_mol_of_atoms": 0.5, "density_g_per_cm3": 4.99, "volume_Å3_per_atom": 9.96, "magnetic_order": "ferrimagnetic", "kind_of_order_is_decided_in_this_method": false, "net_moment_μB_per_formula_unit": 2.48, "dimensions_of_bonding": 3, "is_polar": true, "nearest_neighbours_Å": {"Ti–O": 1.88, "V–O": 1.94}, "neighbours": {"Ti": "6 O at 1.88 to 2.12 Å [TiO₆ octahedron, uneven bonds, angles 79 to 99°]", "V1, V2, V3, V4, V5, V6, V7, V8, V9, V10, V11, V12, V13, V14 and V15": "6 O at 1.94 to 2.10 Å [VO₆ octahedron, angles 80 to 98°]", "O1, O20 and O24": "1 Ti at 1.88 to 1.92 Å and 3 V at 2.01 to 2.10 Å", "O2, O8 and O9": "3 V at 1.97 to 2.07 Å and 1 Ti at 2.04 to 2.12 Å", "O3, O4, O5, O6, O7, O10, O11, O12, O13, O14, O15, O16, O17, O18, O19, O21, O22 and O23": "4 V at 1.94 to 2.08 Å"}, "shortest_distances_of_other_pairs_Å": {"V–V": 2.68, "Ti–V": 2.76}, "lowest_mixture_of_other_formulas": [{"formula": "V2O3", "space_group": "C2/c", "share_of_atoms": 0.75, "formation_energy_eV_per_atom": -2.653, "structure_is_from": "the Materials Project"}, {"formula": "TiV3O6", "space_group": "R3", "share_of_atoms": 0.25, "formation_energy_eV_per_atom": -2.826, "structure_is_from": "our own calculations"}], "energy_above_that_mixture_meV_per_atom": -2}, "notes_on_the_results": {"notes": ["Through its 6 O, Ti shares a face with 1 V, edges with 3 V, and corners with 9 V. Through its 6 O, each V shares faces with 0 to 1 Ti and 0 to 1 V, edges with 0 to 1 Ti and 2 to 3 V, and corners with 0 to 2 Ti and 7 to 9 V (V–O–V 122 to 135°).", "The magnetic order is undecided, since the lowest states are too close to rank with confidence."]}, "run_times": {"relaxation_and_ground_state": ["The learned potential PET-OMat, first guess at the structure, which DFT may not use (40 atoms): 12 s on 4 vCPUs (AMD EPYC).", "r²SCAN single point, 67 runs: from 19 s (40 atoms, 72 k-points, light settings) to 12 min (80 atoms, 144 k-points, spin-polarised) on 16 vCPUs, summing to 2.6 h.", "r²SCAN relaxation, 9 runs (spin-polarised): from 3.8 min (40 atoms, 96 k-points, 11 steps) to 14 min (80 atoms, 48 k-points, 12 steps) on 16 vCPUs, summing to 62 min.", "r²SCAN single point with band energies (40 atoms, 288 k-points, bands at 292 k-points, spin-polarised): 7.3 min on 16 vCPUs (AMD EPYC).", "Together these used 61 vCPU-hours."]}}